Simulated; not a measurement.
{"formula": "Mg4Rh2PdAg", "space_group": "R-3m", "property": "electric field gradients and quadrupole couplings", "method": {"name": "r²SCAN", "program": "our DFT code", "known_error": "In our tests on 74 crystals, 83 quadrupole couplings of various elements lay typically 10% from the measured ones, and within 25% four times in five, though small ones can be far off."}, "notes": ["The gradients are for atoms at rest. Vzz is the tensor's principal value of largest size. A coupling is the size of eQVzz/h, for the isotope's tabulated quadrupole moment Q (Stone, IAEA, INDC(NDS)-0833, 2021). A site's number counts its element's sites in the structure's order.", "The gradient at Pd is what is left of large parts that cancel. In our repeats of gradients over 0.3 × 10²¹ V/m² that passed our other checks, our DFT code's and VASP's sizes differed by over a quarter at 3 of 36 sites of Pd and 12 of 55 of Pt."], "caution": "Some of these results are doubtful; see the notes after them.", "values": {"sites": {"Mg1": {"Vzz_1e21_V_per_m2": -0.14, "asymmetry": 0.0, "Vzz_axis": "along c (along its bonds to Pd and Rh)", "isotope": "25Mg", "quadrupole_coupling_size_MHz": 0.694, "highest_NQR_line_MHz": 0.208}, "Mg2": {"Vzz_1e21_V_per_m2": 0.14, "asymmetry": 0.0, "Vzz_axis": "along c (along its bonds to Ag and Rh)", "isotope": "25Mg", "quadrupole_coupling_size_MHz": 0.69, "highest_NQR_line_MHz": 0.207}, "Rh": {"Vzz_1e21_V_per_m2": 0.11, "asymmetry": 0.0}, "Pd": {"Vzz_1e21_V_per_m2": -0.26, "asymmetry": 0.0, "isotope": "105Pd", "quadrupole_coupling_size_MHz": 4.1, "highest_NQR_line_MHz": 1.23}, "Ag": {"Vzz_1e21_V_per_m2": 0.42, "asymmetry": 0.0}}}, "structure": {"cell": {"a": 4.445, "c": 21.763}, "sites": [["Mg", "6c", 0, 0, 0.1225], ["Mg", "6c", 0, 0, 0.3725], ["Rh", "6c", 0, 0, 0.2486], ["Pd", "3a", 0, 0, 0], ["Ag", "3b", 0, 0, 0.5]], "relaxed_in": "r²SCAN", "starting_structure": "a calculated one from the Alexandria database"}, "ground_state": {"method": "r²SCAN", "program": "our DFT code", "energy_above_hull_meV_per_atom": 9, "magnetic_order": "none"}, "notes_on_the_results": {"notes": ["At Rh, Pd and Ag, a coarser mesh of k-points may change the gradient by up to a quarter, or by 0.04 × 10²¹ V/m² where it is small."]}, "run_times": {"this_property": ["Our DFT code, r²SCAN single point with electric field gradients (8 atoms, 4,000 k-points): 11 s on 16 vCPUs (AMD EPYC).", "Our DFT code, r²SCAN single point with electric field gradients (8 atoms, 1,372 k-points): 19 s on 4 vCPUs (AMD EPYC).", "Together these used 4.2 vCPU-minutes."]}}